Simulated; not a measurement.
{"formula": "K2LiEuCl6", "space_group": "Fm-3m", "property": "magnetic ground state among collinear orders", "method": {"name": "r²SCAN+rVV10", "program": "dft", "known_error": "On compounds whose moments are Eu's in our tests, it told rightly whether a magnet has a net moment or is an antiferromagnet in 40 of 65, gave a net moment to 25 of the 51 antiferromagnets, and gave moments to all 6 that have no magnetic order. Its competing phases and elements may have used any of our builds. Put on one zero, their energies agreed within 0.13 meV per atom in nine of ten, but about one magnetic run in fifty ended in another state."}, "notes": ["The moments are spins alone, and a site's is that within a sphere whose radius is about 0.4 of its atom's shortest bond.", "r²SCAN puts Eu's filled 4f levels too high, which narrows the gap of a compound of divalent Eu or closes it, and its volume can be 5% too small. It also binds trivalent Eu too weakly, by about 0.6 eV for each Eu atom beyond its usual error, in our test against measurement.", "Beside the open 4f shell of trivalent Ce, Eu or Yb, the gap in r²SCAN+rVV10 usually opens at the 4f levels, and was 4 to 8 times too narrow in our tests on five oxides."], "caution": "Some of these results are doubtful; see the notes after them.", "values": {"magnetic_order": "ferromagnetic", "kind_of_order_is_decided_in_this_method": false, "net_moment_μB_per_formula_unit": 6.0, "magnetisation_T": 0.26, "site_moments_μB": {"Eu": 6.1, "Cl": -0.03}, "list_of_orders_from_another_structure_or_filling": [{"order": "spins opposed in 1/3 of the Eu–Eu pairs at 7.21 Å", "energy_meV_per_magnetic_atom": 0.0}, {"order": "parallel spins", "energy_meV_per_magnetic_atom": 0}, {"order": "spins opposed in 2/3 of the Eu–Eu pairs at 7.21 Å", "energy_meV_per_magnetic_atom": 0.1}, {"order": "spins opposed in all of the Eu–Eu pairs at 7.21 Å", "energy_meV_per_magnetic_atom": 0.5}]}, "structure": {"cell": {"a": 10.273}, "sites": [["K", "8c", 0.25, 0.25, 0.25], ["Li", "4a", 0, 0, 0], ["Eu", "4b", 0.5, 0.5, 0.5], ["Cl", "24e", 0.2422, 0, 0]], "relaxed_in": "r²SCAN+rVV10", "starting_structure": "a calculated one from the Materials Project"}, "ground_state": {"method": "r²SCAN+rVV10", "program": "dft", "energy_above_hull_meV_per_atom": 73}, "notes_on_the_results": {"notes": ["By their coarse meshes of k-points, the list's energies can be several meV off.", "The runs in the list of orders had another structure, spin state or filling of the orbitals than the ground state, so their energies don't measure the coupling of its spins.", "Its Eu has a moment of about 6 μB, which marks it as trivalent, or nearly so. The real trivalent ion has no moment in its ground state, since its orbital moment, which is left out here, cancels its spin. r²SCAN+rVV10 also puts its one empty majority-spin 4f level at or just above the Fermi level, which closes any real gap or makes it far too narrow.", "The magnetic order is undecided, since the lowest states are too close to rank with confidence. One of them has opposed spins and no net moment, and the values are for another. The spins lie 7.2 Å or more apart and hardly couple, so they would be paramagnetic at all but the lowest temperatures.", "This is the lowest state found from 11 collinear starts. The list's distances and energies, per Eu, are from rougher runs with fewer k-points, on one structure close to the final one. With the two compared states relaxed and with the full k-points, the best other state lies within 0.1 meV per Eu of it. In the rougher runs, an opposed order at +0.5 meV per Eu has a gap in r²SCAN+rVV10 that is 0.16 eV wider than parallel spins'.", "Parallel spins gain 220 meV per Eu on leaving the crystal's symmetry, under which the electrons share a degenerate level's orbitals equally. That comes from filling some of those orbitals rather than others, together with the distortion, and mostly from the filling if the atoms hardly move.", "Spin–orbit coupling, which the search of orders leaves out, splits an f shell's levels by itself, so the real crystal may gain nothing by distorting.", "A distortion to a lower symmetry strains the crystal by up to 1.5% and shifts atoms by up to 0.08 Å, which is averaged out in the structure that is given."]}}